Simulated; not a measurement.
{"title": "HF adding across the Si–N back bond (to *NH) of (*N)₂(*NH)SiF, with a second HF as the proton's relay, on β-Si₃N₄(0001) with 6.0 F and 6.0 NH per nm²", "sort": "addition across a back bond", "process": "chemical etching, by neutral molecules or atoms in a vacuum, with no ions, light or solvent", "equation": "(*N)₂(*NH)SiF + HF(g) + HF(g) → (*N)₂SiF₂···*NH₂ + HF(g)", "notation": "A star marks an atom that is bound to the rest of the solid, a dot a dangling bond, and (g) one molecule or atom in the gas.", "surface": "β-Si₃N₄(0001) with 6.0 F and 6.0 NH per nm².", "molecules": ["HF, hydrogen fluoride"], "series": [{"series": "A molecule breaks one of a surface atom's bonds (the etchant: HF; the surface: β-Si₃N₄(0001) with 6.0 F and 6.0 NH per nm²; the site: 1; the bond: to *NH (a back bond); the atom's end groups: F; the atom's bonds to the solid: 3)", "what_changes": "the proton's relay", "here": "HF"}, {"series": "A molecule breaks one of a surface atom's bonds (the etchant: HF; the proton's relay: HF; the surface: β-Si₃N₄(0001) with 6.0 F and 6.0 NH per nm²; the site: 1; the atom's end groups: F; the atom's bonds to the solid: 3; the kind of bond: one to the solid)", "what_changes": "the bond", "here": "to *NH (a back bond)"}, {"series": "A molecule breaks one of a surface atom's bonds (the etchant: HF; the proton's relay: HF; the atom's end groups: F; the atom's bonds to the solid: 3; the kind of bond: one to the solid)", "what_changes": "the surface and its site, and where an atom has unlike bonds the one that breaks", "here": "β-Si₃N₄(0001) with 6.0 F and 6.0 NH per nm²; site 1; (*N)₂(*NH)SiF; bond to *NH (a back bond)"}, {"series": "A molecule breaks one of a surface atom's bonds (the etchant: HF; the proton's relay: HF; the surface: β-Si₃N₄(0001) with 6.0 F and 6.0 NH per nm²; the site: 1; the atom's end groups at first: F; the kind of bond: one to the solid; the earlier steps' gas: HF)", "what_changes": "the number of earlier steps on that atom, and where an atom has unlike bonds the one that breaks", "here": "0, (*N)₂(*NH)SiF, bond to *NH (a back bond)"}], "method": {"slab": "The slab was cut from the bulk crystal, with five atomic planes. Its lowest layers are held at the bulk's places, and their cut bonds are capped with H. Its top was annealed with the learned potential PET-MAD-S 1.6, and r²SCAN+rVV10 then chose among several forms. For this record DFT relaxed all but the 60 held atoms of the slab's 141 (Si₄₅N₆₀H₂₇F₉), in a periodic cell of 13.16 by 13.16 Å at 120° (1.50 nm²) that is 25 Å high. The cell's sides and the held atoms' places were set beforehand, with our DFT code, another plane-wave PAW code.", "dft": "Plane-wave PAW DFT in VASP 6.6.1, with a cutoff of 500 eV, the Γ point alone, Gaussian smearing of 0.01 eV and a dipole correction. Each gas is one molecule in a box, at the same cutoff. The PAW datasets are VASP's F_GW_new, H_GW, N_GW_new and Si, whose projectors are applied in real space on slabs. Structures were converged on r²SCAN+rVV10's own forces, to 0.03 eV/Å unless a doubt says otherwise, by our optimiser, in which a learned potential only chooses the next point. Each energy is then a single point from a fresh start, with its total moment held at a whole number. Where a closed shell on a slab had orbitals that polarise easily, or a narrow gap, a start with opposed moments was tried too, and a triplet if that won, if the gap was narrow or, in r²SCAN+rVV10, if one atom had filled and empty levels close together. A molecule with a small gap was tried at other total moments. Other methods began from r²SCAN+rVV10's moments, and on a slab kept an open shell's total. The lowest state is given, and that search can miss a lower one. The values in HSE06-D3(BJ), rev-vdW-DF2 and RPBE are such single points on r²SCAN+rVV10's structures, and not those methods' own minima or saddles. RPBE has no dispersion term, so can put a state that dispersion binds, as it does a large adsorbed molecule, far too high. Short launches in RPBE start each run, seed its spins, and print the charges of r²SCAN+rVV10's orbitals, which they then hold still. Their energies and forces, of which VASP can warn, aren't used. HSE06's exact exchange is on VASP's coarser grid (PRECFOCK = Fast), which by an estimate puts about 1% of such cases off by 0.02 to 0.05 eV, or over 10% of a small value.", "search": "Paths were searched with the potential PET-MAD (PET-MAD-S 1.6, learned from r²SCAN without spin), with D3(BJ) added. From 1 choice of reacting atoms it relaxed 152 poses with the bonds half made, tried to climb from 2 of them to saddles, and drove the bonds from 16 other starts, and found 15 paths, repeats included. 3 of the lowest paths were then tried in DFT. The record gives one that runs downhill from the gas if there is one, and otherwise the lowest, preferring those without side reactions. Each saddle has a negative curvature in DFT, and was followed down on both sides. A lower path, or another reaction altogether, may exist. Any barrier between the gas and the path's start wasn't searched for in DFT. Beside those counts, a second search from 22 new starts, with another learned potential, offered DFT two further paths. The path that is given came from it. The lowest product was also sought by a second search, from new starts. Adsorbed forms were then sought again, by 234 relaxations on PET-MAD, this time also keeping those in which a proton passes to a base. DFT relaxed none of the new forms.", "clusters": "A value “on a cluster” is the slab's in HSE06-D3(BJ), plus the named method's less HSE06-D3(BJ)'s on H10F3N3Si2, which is cut from each structure around the reacting atoms, with H on its 7 cut bonds. A gas is its own cluster. Those runs are PySCF's, all-electron and scalar-relativistic (X2C), with density fitting and no counterpoise correction. The functionals are in x2c-TZVPPall with added diffuse functions, and the VV10 and rVV10 terms are evaluated on densities that were converged without them. CCSD(T) is on restricted Hartree–Fock orbitals in x2c-TZVPPall, with a frozen core, and without the empty natural orbitals that MP2 and HSE06 hardly fill. MP2 adds those orbitals and the step to x2c-QZVPPall with diffuse functions, without extrapolating. Whatever the cluster leaves out, such as most of a molecule's binding by dispersion, stays the hybrid's. As a test of the cut, the change from r²SCAN+rVV10 to HSE06-D3(BJ) in the barrier differs by 0.03 eV between cluster and slab, or 4% of that value. In six steps of deposition, ωB97M-V's values on a cluster lay a mean 0.07 eV (6%) from its values on the whole slab in our DFT code, mostly binding more, and 0.19 eV (25%) for one adsorption.", "zero_point_terms": "They are harmonic, from the vibrations of 11 atoms at and around the reacting bonds, with all the others held. DFT's are from central differences of 0.03 Å, which soften the turning of an X–H, so that a free H₂'s or HF's reads up to about 200i cm⁻¹. "}, "known_errors": ["Where 17 saddles from the same search were set against experiments, mostly for small molecules on silicon and metals, r²SCAN+rVV10's energy from the gas was off by 0.38 eV on average (70% of their mean size), and too low in 16. Against seven measured activation energies of eliminations from silanes, halodisilanes and germanes in the gas, r²SCAN+rVV10 with zero-point terms was off by 0.18 eV on average (8%), and missed our mark on the changes between like reactions (0.28 eV off, or about 100% of their mean size). On those molecules ωB97M-V (7%) and CCSD(T) (5%) met our marks. The highest step of one atom's removal didn't predict the measured activation energies of eight whole etches of Si and SiO₂, and missed our mark. Three of those, all by halogens or their atoms, had a stage for which no path to a stable product was found, and the other five were off by 0.8 eV on average (about 80%). These checks, and any counts of repeated searches, are from calculations in our DFT code, another code. The quickest 26 of 28 steps that were searched afresh in both codes had the same sort of outcome, though in one a search found only a part of the path. Their r²SCAN+rVV10 barriers and other energies differed by a mean 0.018 eV (under 2%), and by at most 0.05 eV but for two reaction energies (0.13 and 0.28 eV), whose searches probably found different products. The other 2 weren't compared.", "In a random 44 steps with a whole barrier, a harder search from another seed moved that by a mean 0.04 eV (3%), and lowered no highest saddle by over 0.05 eV, but in two it found only a barrier 0.3 or 0.5 eV (5 or 48%) higher. Of eight with a partial or stray path, it lowered one by 1.05 eV (75% of those barriers' mean). Of 11 with no barrier, it gave a saddle in one. ", "Energies are electronic ones, extrapolated to no smearing, with no zero-point, thermal or entropy terms and no spin–orbit coupling. They hold for this slab and coverage, and the slab's size wasn't varied for this case.", "A lower adsorbed form may still lie nearby. "], "doubts": ["Some of these results are doubtful; see the notes after them."], "reacting_bonds": {"mechanism_searched": "The reacting Si atom gains F, and its N gains H. The proton goes by way of a second HF, which takes it and gives up one of its own. The learned potential found no product in which those two stay apart, so they may keep a dative bond (···).", "site_and_mechanism": "by a relay", "bonds_to_form": ["Si85–F142", "F144–H143", "N99–H145"], "bonds_to_break": ["F142–H143", "F144–H145"], "bonds_free_to_break_or_stay": ["Si85–N99"]}, "outcome": "One saddle was found on the path.", "values": [{"quantity": "barrier", "definition": "The energy of the saddle less that of the path's start.", "eV": {"r²SCAN+rVV10": 0.92, "CCSD(T) on a cluster": 1.29, "HSE06-D3(BJ)": 1.14, "rev-vdW-DF2": 0.92, "RPBE": 1.39, "ωB97M-V on a cluster": 1.15}, "agreement": "The slab's 3 methods with dispersion span 0.22 eV, or 24% of r²SCAN+rVV10's value.", "zero_point_term_to_add_eV": {"r²SCAN+rVV10": 0.01}}, {"quantity": "saddle's energy from the gas", "definition": "The energy of the saddle less that of the reactants apart. It's negative where the saddle lies below the gas's level.", "eV": {"r²SCAN+rVV10": 0.14, "CCSD(T) on a cluster": 0.68, "HSE06-D3(BJ)": 0.49, "rev-vdW-DF2": 0.27, "RPBE": 1.18, "ωB97M-V on a cluster": 0.49}, "agreement": "RPBE, without dispersion, has the same sign as r²SCAN+rVV10.", "zero_point_term_to_add_eV": {"r²SCAN+rVV10": 0.16}}, {"quantity": "reverse barrier", "definition": "The energy of the saddle less that of the path's end.", "eV": {"r²SCAN+rVV10": 0.45, "CCSD(T) on a cluster": 0.63, "HSE06-D3(BJ)": 0.51, "rev-vdW-DF2": 0.4, "RPBE": 0.45, "ωB97M-V on a cluster": 0.55}, "agreement": "The slab's 3 methods with dispersion span 0.11 eV, or 24% of r²SCAN+rVV10's value.", "zero_point_term_to_add_eV": {"r²SCAN+rVV10": -0.08}}, {"quantity": "adsorption energy", "definition": "The energy of the path's start less that of the reactants apart. It's negative where the gas binds, before it reacts. Only places near the reacting sites were searched.", "eV": {"r²SCAN+rVV10": -0.77, "CCSD(T) on a cluster": -0.62, "HSE06-D3(BJ)": -0.65, "rev-vdW-DF2": -0.65, "RPBE": -0.21, "ωB97M-V on a cluster": -0.65}, "agreement": "The slab's 3 methods with dispersion agree on the sign, and span 0.12 eV, or 16% of r²SCAN+rVV10's value. RPBE, without dispersion, has the same sign as r²SCAN+rVV10.", "zero_point_term_to_add_eV": {"r²SCAN+rVV10": 0.14}}, {"quantity": "reaction energy", "definition": "The energy of the products apart less that of the reactants apart. It's negative where the step releases energy. The surface after was relaxed from this path's end, and may not be in its lowest form.", "eV": {"r²SCAN+rVV10": 0.14, "CCSD(T) on a cluster": 0.34, "HSE06-D3(BJ)": 0.32, "rev-vdW-DF2": 0.23, "RPBE": 0.78, "ωB97M-V on a cluster": 0.28}, "agreement": "The slab's 3 methods with dispersion agree on the sign, and span 0.18 eV, or 129% of r²SCAN+rVV10's value. RPBE, without dispersion, has the same sign as r²SCAN+rVV10.", "zero_point_term_to_add_eV": {"r²SCAN+rVV10": 0.16}}, {"quantity": "reaction energy before anything leaves", "definition": "The energy of the path's end less that of the reactants apart.", "eV": {"r²SCAN+rVV10": -0.31, "CCSD(T) on a cluster": 0.05, "HSE06-D3(BJ)": -0.02, "rev-vdW-DF2": -0.12, "RPBE": 0.73, "ωB97M-V on a cluster": -0.05}, "agreement": "The slab's 3 methods with dispersion agree on the sign, and span 0.29 eV, or 94% of r²SCAN+rVV10's value. RPBE, without dispersion, has the opposite sign to r²SCAN+rVV10. CCSD(T) on a cluster has the opposite sign to r²SCAN+rVV10.", "zero_point_term_to_add_eV": {"r²SCAN+rVV10": 0.24}}, {"quantity": "desorption energy of what leaves", "definition": "The energy of the products apart less that of the path's end. It includes the surface's relaxation afterwards, and no barrier to it was searched for.", "eV": {"r²SCAN+rVV10": 0.45, "CCSD(T) on a cluster": 0.29, "HSE06-D3(BJ)": 0.34, "rev-vdW-DF2": 0.36, "RPBE": 0.05, "ωB97M-V on a cluster": 0.34}, "agreement": "The slab's 3 methods with dispersion agree on the sign, and span 0.11 eV, or 24% of r²SCAN+rVV10's value. RPBE, without dispersion, has the same sign as r²SCAN+rVV10.", "zero_point_term_to_add_eV": {"r²SCAN+rVV10": -0.08}}], "notes": ["A separate search over sites and conformers found no product of this equation alone that lies more than 0.05 eV below this path's."], "states": {"about": "All of these are r²SCAN+rVV10's, unless a key names another method. An atom's number is its place in the cell, and a bonded neighbour is any atom within about 1.3 times the sum of the covalent radii, which at a saddle can be a mere contact. Energies count from the surface before the step, with any arriving gas far away. An imaginary wavenumber is from DFT's curvature along a direction that the optimiser's model gave, so its size is roughly a lower limit. Stiff vibrations are the harmonic ones above 1300 cm⁻¹, of the atoms around the reacting bonds alone. A slab's gap and edges are those of the whole thin slab at its k-points, surface states and underside included, so they aren't the material's own. Where a molecule has no bound empty level, its LUMO is a state of its box. The dipole is the whole cell's, and is positive where its positive end is on top. Bader's charges are from VASP's smooth valence density, in basins that critic2 found, and in tests lay up to 0.23 e from those of our DFT code (about 6% of Si's, and 10% of H's). ", "in_order": [{"state": "the surface before the step", "is": "a minimum", "lengths_Å": {"Si85–N99": 1.69}, "stiff_vibrations_per_cm": [3535], "bonded_neighbours_Å": {"Si85": "F133 1.60, N99 1.69, N94 1.71, N79 1.72", "N99": "H132 1.01, Si85 1.69, Si72 1.71"}, "bader_charges_e": {"Si85": 3.15, "N99": -2.01}, "gap_eV": {"r²SCAN+rVV10": 4.59, "HSE06-D3(BJ)": 4.98}, "band_edges_from_the_vacuum_eV": {"r²SCAN+rVV10": {"highest_filled": -6.26, "lowest_empty": -1.67}, "HSE06-D3(BJ)": {"highest_filled": -6.93, "lowest_empty": -1.95}}, "dipole_e_Å": -0.95, "angles_deg": {"Si85–N99–Si72": 128}}, {"state": "the first arriving gas", "is": "a molecule of HF", "lengths_Å": {"F142–H143": 0.92}, "stiff_vibrations_per_cm": [4055], "bonded_neighbours_Å": {"F142": "H143 0.92", "H143": "F142 0.92"}, "bader_charges_e": {"F142": -0.77, "H143": 0.77}, "homo_lumo_gap_eV": {"r²SCAN+rVV10": 9.72, "HSE06-D3(BJ)": 10.73}}, {"state": "the second arriving gas", "is": "a molecule of HF", "lengths_Å": {"F144–H145": 0.92}, "stiff_vibrations_per_cm": [4055], "bonded_neighbours_Å": {"F144": "H145 0.92", "H145": "F144 0.92"}, "bader_charges_e": {"F144": -0.77, "H145": 0.77}, "homo_lumo_gap_eV": {"r²SCAN+rVV10": 9.72, "HSE06-D3(BJ)": 10.73}}, {"state": "the path's start", "is": "a minimum", "energy_eV": -0.77, "lengths_Å": {"Si85–F142": 3.36, "F144–H143": 1.71, "N99–H145": 4.02, "F142–H143": 0.94, "F144–H145": 0.94, "Si85–N99": 1.69}, "stiff_vibrations_per_cm": [3453, 3674, 3757], "bonded_neighbours_Å": {"Si85": "F133 1.60, N99 1.69, N94 1.71, N79 1.73", "N99": "H132 1.02, Si85 1.69, Si72 1.71", "F142": "H143 0.94", "H143": "F142 0.94", "F144": "H145 0.94", "H145": "F144 0.94"}, "bader_charges_e": {"Si85": 3.15, "N99": -2.04, "F142": -0.81, "H143": 0.8, "F144": -0.77, "H145": 0.77, "sum over the atoms from the gas": -0.01}, "gap_eV": {"r²SCAN+rVV10": 4.59, "HSE06-D3(BJ)": 5.01}, "dipole_e_Å": -1.22}, {"state": "the saddle", "is": "a saddle", "energy_eV": 0.14, "lengths_Å": {"Si85–F142": 2.39, "F144–H143": 1.14, "N99–H145": 1.07, "F142–H143": 1.16, "F144–H145": 1.63, "Si85–N99": 1.82}, "angles_deg": {"H143–F142–Si85": 87, "N99–Si85–F142": 70, "F142–H143–F144": 162, "H145–F144–H143": 82, "F144–H145–N99": 146, "Si85–N99–H145": 97}, "imaginary_wavenumber_per_cm": 201, "stiff_vibrations_per_cm": [1403, 1500, 1605, 2726, 3326], "bonded_neighbours_Å": {"Si85": "F133 1.59, N94 1.69, N79 1.74, N99 1.82", "N99": "H132 1.03, H145 1.07, Si72 1.82, Si85 1.82", "F142": "H143 1.16", "H143": "F144 1.14, F142 1.16", "F144": "H143 1.14", "H145": "N99 1.07"}, "bader_charges_e": {"Si85": 3.14, "N99": -1.84, "F142": -0.79, "H143": 0.73, "F144": -0.79, "H145": 0.56}, "gap_eV": {"r²SCAN+rVV10": 4.6, "HSE06-D3(BJ)": 4.97}, "dipole_e_Å": -1.49}, {"state": "the path's end", "is": "a minimum", "energy_eV": -0.31, "lengths_Å": {"Si85–F142": 1.73, "F144–H143": 0.95, "N99–H145": 1.03, "F142–H143": 1.59, "F144–H145": 2.37, "Si85–N99": 1.91}, "stiff_vibrations_per_cm": [1558, 3328, 3405, 3511], "bonded_neighbours_Å": {"Si85": "F133 1.64, F142 1.73, N94 1.71, N79 1.83, N99 1.91", "N99": "H132 1.02, H145 1.03, Si72 1.80, Si85 1.91", "F142": "Si85 1.73", "H143": "F144 0.95", "F144": "H143 0.95", "H145": "N99 1.03"}, "bader_charges_e": {"Si85": 3.18, "N99": -1.75, "F142": -0.85, "H143": 0.8, "F144": -0.82, "H145": 0.5}, "gap_eV": {"r²SCAN+rVV10": 4.6, "HSE06-D3(BJ)": 4.97}, "dipole_e_Å": -1.16}, {"state": "the surface after the step", "is": "a minimum", "lengths_Å": {"Si85–F142": 1.66, "N99–H145": 1.02, "Si85–N99": 1.96}, "stiff_vibrations_per_cm": [1577, 3392, 3417], "bonded_neighbours_Å": {"Si85": "F133 1.65, F142 1.66, N94 1.73, N79 1.82, N99 1.96", "N99": "H145 1.02, H132 1.02, Si72 1.77, Si85 1.96", "F142": "Si85 1.66", "H145": "N99 1.02"}, "bader_charges_e": {"Si85": 3.18, "N99": -1.74, "F142": -0.85, "H145": 0.49}, "gap_eV": {"r²SCAN+rVV10": 4.61, "HSE06-D3(BJ)": 5.0}, "band_edges_from_the_vacuum_eV": {"r²SCAN+rVV10": {"highest_filled": -6.47, "lowest_empty": -1.86}, "HSE06-D3(BJ)": {"highest_filled": -7.13, "lowest_empty": -2.13}}, "dipole_e_Å": -1.12}, {"state": "the leaving gas", "is": "a molecule of HF", "lengths_Å": {"F144–H143": 0.92}, "stiff_vibrations_per_cm": [4056], "bonded_neighbours_Å": {"H143": "F144 0.92", "F144": "H143 0.92"}, "bader_charges_e": {"H143": 0.78, "F144": -0.78}, "homo_lumo_gap_eV": {"r²SCAN+rVV10": 9.72, "HSE06-D3(BJ)": 10.73}}]}, "structures": {"about": "Positions in Å of the reacting groups and the atoms that hold them, with the vacuum along +z. The minima and saddles are r²SCAN+rVV10's. The slab is periodic in its plane, so two bonded atoms may be printed a cell apart.", "the path's start": "Si72 -1.16 2.40 11.58; N79 2.00 1.40 11.53; Si85 1.55 2.22 12.98; N94 2.19 3.80 13.13; N99 -0.14 2.35 12.94; H132 -0.57 2.57 13.84; F133 2.08 1.38 14.23; F142 -0.24 2.30 15.82; H143 -0.22 1.36 15.83; F144 -0.13 -0.34 15.89; H145 -0.02 -0.97 15.21", "the saddle": "Si72 -1.19 2.39 11.53; N79 1.98 1.40 11.56; Si85 1.68 2.21 13.07; N94 2.20 3.81 13.12; N99 -0.14 2.22 13.01; H132 -0.44 2.86 13.76; F133 2.52 1.30 14.07; F142 0.77 2.47 15.27; H143 0.44 1.36 15.20; F144 0.11 0.36 14.78; H145 -0.30 1.29 13.51", "the path's end": "Si72 -1.20 2.40 11.50; N79 1.94 1.40 11.62; Si85 1.70 2.18 13.26; N94 2.24 3.80 13.11; N99 -0.19 2.24 12.97; H132 -0.54 2.88 13.69; F133 2.81 1.19 13.94; F142 1.12 2.31 14.89; H143 0.61 0.88 15.37; F144 0.23 0.02 15.24; H145 -0.42 1.32 13.38"}, "notes_on_the_results": {"doubts": ["The crystal's own narrow channels run straight through the slab, to its held back. Its lowest empty level lies at its back.", "Another proposed path, which might be lower, came to nothing in DFT. It reacted in another way first."]}, "run_times": ["search for the lowest product with the learned potential PET-MAD and D3(BJ), 3 runs (143 to 145 atoms): 277 to 559 s each on 16 vCPUs (AMD EPYC).", "search for the step's paths with the learned potential PET-MAD and D3(BJ) (145 atoms): 2,548 s on 16 vCPUs (AMD EPYC).", "starts for a second search with the learned potential PET-MAD and D3(BJ) (145 atoms): 385 s on 8 vCPUs (AMD EPYC).", "searches for saddles and their ends with a learned potential, and not DFT (145 atoms): 15 s on one shared H100.", "single points on a second search's paths with the learned potential PET-MAD and D3(BJ) (145 atoms): 328 s on 4 vCPUs (AMD EPYC).", "first guesses at the step's saddles with the learned potential PET-MAD and D3(BJ) (143 atoms): 428 s on 16 vCPUs (AMD EPYC).", "relaxations with a learned potential, and not DFT (143 atoms): 38 s on one shared H100.", "checks of the proposed structures with the learned potential PET-MAD and D3(BJ) (143 atoms): 39 s on 8 vCPUs (AMD EPYC).", "search for adsorbed complexes with the learned potential PET-MAD and D3(BJ), 2 runs (145 atoms): 1,068 to 1,084 s each on 16 vCPUs (AMD EPYC).", "single points of a molecule or a capped cluster in HSE06-D3(BJ), ωB97M-V, r²SCAN+rVV10, in a triple-zeta basis, in PySCF, 7 runs (2 to 18 atoms): 9 to 134 s each on 8 vCPUs (AMD EPYC, Intel Xeon).", "CCSD(T) of a molecule or a capped cluster in a triple-zeta basis, with MP2 in a quadruple-zeta one, in PySCF, 3 runs (2 to 14 atoms): 7 to 110 s each on 8 vCPUs (AMD EPYC, Intel Xeon).", "CCSD(T) of a molecule or a capped cluster in a triple-zeta basis, with MP2 in a quadruple-zeta one, in PySCF, 4 runs (16 to 18 atoms): 257 to 530 s each on 16 vCPUs (AMD EPYC, Intel Xeon)."]}